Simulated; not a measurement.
{"formula": "Co(ClO4)2", "space_group": "R-3", "property": "band gap and magnetic moments under pressure", "method": {"name": "r²SCAN+rVV10, from cells of slightly less and more volume with the shape and atoms relaxed, at 0 K", "program": "dft", "known_error": "In our tests of r²SCAN on nine mostly stiff crystals without moments, the gap's dE/d ln V was on average 1.0 eV from the measured one and its dE/dP 7 meV per GPa, though a soft crystal's error per GPa can be many times that, and those tests say nothing of a magnet's slopes."}, "notes": ["Its molecules, chains or layers are only weakly bound to one another, so the modulus, and any slope per GPa, is rough.", "The remaining notes are on the crystal's structure and ground state.", "Without a U, the gap in r²SCAN+rVV10 of a compound with moments on an open d shell can be several times too narrow.", "r²SCAN+rVV10 can choose the wrong magnetic order, or give one to a crystal that really has none."], "caution": "Some of these results are doubtful; see the notes after them.", "values": {"gap_slope_with_pressure_meV_per_GPa": 1.1, "gap_slope_with_log_volume_eV": -0.03, "least_direct_gap_slope_with_log_volume_eV": 0.18, "log_moment_slope_with_log_volume": 0.0, "hydrostatic_bulk_modulus_GPa": 23.4}, "structure": {"cell": {"a": 4.782, "c": 20.87}, "sites": [["Co", "3a", 0, 0, 0], ["Cl", "6c", 0, 0, 0.2506], ["O", "6c", 0, 0, 0.1832], ["O", "18f", 0.0122, 0.2928, 0.7247]], "relaxed_in": "r²SCAN+rVV10", "starting_structure": "a calculated one from the Materials Project"}, "ground_state": {"method": "r²SCAN+rVV10", "program": "dft", "energy_above_hull_meV_per_atom": 195, "band_gap_eV": 1.84, "magnetic_order": "ferromagnetic", "kind_of_order_is_decided_in_this_method": false}, "notes_on_the_results": {"notes": ["With 2% less and more volume (steps of 0.02 in ln V), and the shape and atoms relaxed, in the same magnetic order, the pressure changes by +0.53 and −0.41 GPa, which is a bulk modulus of 23.4 GPa. Each 1% of volume changes a by 0.21% and c by 0.59%.", "The r²SCAN+rVV10 gap changes by 0 meV when squeezed and by −1 meV when stretched, so dE/d ln V is −0.03 eV and dE/dP is 1.1 meV per GPa.", "The least direct gap changes by −4 meV when squeezed and by +4 meV when stretched, so its dE/d ln V is 0.18 eV and its dE/dP is −7.8 meV per GPa.", "The integral of the spin density's size, which is 0.28 μB per atom, changes by 0.00% when squeezed and by 0.00% when stretched, so d ln m/d ln V is 0.00. The net moment doesn't change.", "A slope of under 1 eV in the volume is within the method's error, so even its sign is unsure.", "The remaining notes are on the crystal's structure and ground state.", "The magnetic order is undecided, since the lowest states are too close to rank with confidence."]}, "run_times": {"this_property": ["r²SCAN+rVV10 relaxation in a fixed cell, 7 runs (11 atoms, 320 k-points, spin-polarised): from 10 s (2 steps) to 22 s (5 steps) on 16 vCPUs, summing to 1.7 min.", "r²SCAN+rVV10 single point with band energies, 3 runs (11 atoms, 320 k-points, bands at 52 k-points, spin-polarised): 8 to 12 s each on 16 vCPUs (AMD EPYC), summing to 28 s.", "Together these used 35 vCPU-minutes."]}}